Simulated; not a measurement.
{"material": "amorphous Al₀.₈In₀.₂O₁.₅ on 4H-SiC", "family": "amorphous insulators on GaN and silicon carbide", "design": {"channel": "4H-SiC", "host": "Al", "guest": "In", "share": 0.2, "nitrogen": 0}, "what": "one periodic stack of amorphous Al₀.₈In₀.₂O₁.₅ and 4H-SiC(0001), with two interfaces", "formula": "Al37In9C120H24O81Si120", "method": "Quenched from the melt with the learned potential PET-MAD, and partly relaxed in r²SCAN with the channel's inner planes held. The barriers use this stack's line-up, HSE06 edges for the channel, and dielectric-dependent PBE0 edges for the vibrating glass. The channel is two mirrored halves, whose backs are capped with hydrogen and face each other across a gap.", "check_against_measurements": {"summary": "Barriers for holes were compared with 18 photoemission values from three groups, mostly of simple oxides on GaN. A change of insulator within one group's values was 0.63 eV off, against 1.03 eV for predicting no change, but among the metal oxides alone it was hardly better than predicting no change. Barriers for electrons failed the same check (1.6 eV off, no better than no change), and oxynitrides, the interface's own dipole and the other properties are unchecked.", "properties": {"barrier for holes": {"bar": "missed, with an error in a change of 0.63 eV, where 0.5 was allowed and predicting no change gives 1.03", "least_change_taken_as_resolved": "0.65 eV"}}, "failed": {"barrier for electrons": "an error in a change of 1.63 eV, against a bar of 0.50 and 1.60 for predicting no change"}}, "known_limit": "Against 12 measured cases on GaN and SiC, ten of this method's conduction edges were within about 0.8 eV, as often high as low. MgO's was about 3 eV too low, and that of an oxide of Al and Ti 1.5 eV too high. So a change in the barrier for electrons between insulators was no better than predicting none.", "caveats": ["By our own rule, a cell is partly crystallised if its cations' strongest Bragg peak is over half a perfect crystal's. Glassy ones have 0.15 to 0.4 of it, and some lie between.", "The hybrid's gaps of these glasses can miss those of real films by about 2 eV either way. Silica's is 9.9 eV against a measured 8.9 (Afanas'ev and Stesmans, 2000), and MgO's barriers on GaN are 2.3 eV for holes and 0.1 for electrons, against a measured 1.2 and 2.8 (Supardan and colleagues, 2019)."], "against_photoemission": "This very pair wasn't compared. In the check's Al₂O₃ on 4H-SiC, the insulator's conduction edge over the channel's valence edge is 0.82 eV below one group's measured value, and the barrier for holes is 0.71 eV above one group's measured value. This design may miss by another amount.", "quench_ps": 13.8, "partly_crystallised": false, "strongest_bragg_peak_of_the_cations": 0.149, "barriers_ev": {"electrons": -0.732, "holes": 3.169}, "r2scan_gap_at_one_k_point_ev": 1.548, "largest_force_left_ev_angstrom": 0.071, "structure_from_learned_potential": {"lattice_angstrom": [[9.228, 5.328, 0.0], [-9.228, 5.328, 0.0], [0.0, 0.0, 45.035]], "sites_fractional": [["Si", 0.0009, 0.5037, 0.6073], ["Si", 0.1684, 0.8384, 0.6094], ["Si", 0.0004, 0.0018, 0.6093], ["Si", 0.1681, 0.3333, 0.6071], ["Si", 0.3344, 0.6753, 0.609], ["Si", 0.329, 0.1649, 0.6099], ["Si", 0.5002, 0.5037, 0.6092], ["Si", 0.6669, 0.8373, 0.6102], ["Si", 0.5032, 0.008, 0.6088], ["Si", 0.6694, 0.3358, 0.6074], ["Si", 0.8325, 0.6737, 0.609], ["Si", 0.833, 0.1632, 0.6073], ["C", 0.1664, 0.6706, 0.5946], ["C", 0.3347, 0.0034, 0.5948], ["C", 0.1667, 0.1665, 0.5941], ["C", 0.3337, 0.5046, 0.5952], ["C", 0.5028, 0.8397, 0.5952], ["C", 0.4984, 0.3335, 0.596], ["C", 0.666, 0.6704, 0.5951], ["C", 0.8336, 0.9986, 0.5943], ["C", 0.6698, 0.17, 0.5938], ["C", 0.8337, 0.5059, 0.5949], ["C", 0.0003, 0.8359, 0.5951], ["C", 0.9999, 0.3346, 0.5946], ["Si", 0.1668, 0.6676, 0.5528], ["Si", 0.3335, 0.0007, 0.5529], ["Si", 0.1666, 0.166, 0.5525], ["Si", 0.3336, 0.5011, 0.553], ["Si", 0.5008, 0.8346, 0.5531], ["Si", 0.499, 0.3329, 0.5532], ["Si", 0.6667, 0.6677, 0.553], ["Si", 0.8332, 0.9992, 0.5527], ["Si", 0.6669, 0.1668, 0.5523], ["Si", 0.8334, 0.5014, 0.5527], ["Si", 1.0, 0.8337, 0.553], ["Si", 0.9998, 0.3333, 0.5525], ["C", 0.1667, 0.5, 0.5387], ["C", 0.3333, 0.8333, 0.5387], ["C", 0.1667, 1.0, 0.5387], ["C", 0.3333, 0.3333, 0.5387], ["C", 0.5, 0.6667, 0.5387], ["C", 0.5, 0.1667, 0.5387], ["C", 0.6667, 0.5, 0.5387], ["C", 0.8333, 0.8333, 0.5387], ["C", 0.6667, 1.0, 0.5387], ["C", 0.8333, 0.3333, 0.5387], ["C", 0.0, 0.6667, 0.5387], ["C", 0.0, 0.1667, 0.5387], ["Si", 0.1667, 0.5, 0.4967], ["Si", 0.3333, 0.8333, 0.4967], ["Si", 0.1667, 1.0, 0.4967], ["Si", 0.3333, 0.3333, 0.4967], ["Si", 0.5, 0.6667, 0.4967], ["Si", 0.5, 0.1667, 0.4967], ["Si", 0.6667, 0.5, 0.4967], ["Si", 0.8333, 0.8333, 0.4967], ["Si", 0.6667, 1.0, 0.4967], ["Si", 0.8333, 0.3333, 0.4967], ["Si", 0.0, 0.6667, 0.4967], ["Si", 0.0, 0.1667, 0.4967], ["C", 0.1667, 0.6667, 0.4827], ["C", 0.3333, 0.0, 0.4827], ["C", 0.1667, 0.1667, 0.4827], ["C", 0.3333, 0.5, 0.4827], ["C", 0.5, 0.8333, 0.4827], ["C", 0.5, 0.3333, 0.4827], ["C", 0.6667, 0.6667, 0.4827], ["C", 0.8333, 0.0, 0.4827], ["C", 0.6667, 0.1667, 0.4827], ["C", 0.8333, 0.5, 0.4827], ["C", 0.0, 0.8333, 0.4827], ["C", 0.0, 0.3333, 0.4827], ["Si", 0.1667, 0.6667, 0.4408], ["Si", 0.3333, 0.0, 0.4408], ["Si", 0.1667, 0.1667, 0.4408], ["Si", 0.3333, 0.5, 0.4408], ["Si", 0.5, 0.8333, 0.4408], ["Si", 0.5, 0.3333, 0.4408], ["Si", 0.6667, 0.6667, 0.4408], ["Si", 0.8333, 0.0, 0.4408], ["Si", 0.6667, 0.1667, 0.4408], ["Si", 0.8333, 0.5, 0.4408], ["Si", 0.0, 0.8333, 0.4408], ["Si", 0.0, 0.3333, 0.4408], ["C", 1.0, 0.5, 0.4269], ["C", 0.1667, 0.8333, 0.4269], ["C", 0.0, 0.0, 0.4269], ["C", 0.1667, 0.3333, 0.4269], ["C", 0.3333, 0.6667, 0.4269], ["C", 0.3333, 0.1667, 0.4269], ["C", 0.5, 0.5, 0.4269], ["C", 0.6667, 0.8333, 0.4269], ["C", 0.5, 1.0, 0.4269], ["C", 0.6667, 0.3333, 0.4269], ["C", 0.8333, 0.6667, 0.4269], ["C", 0.8333, 0.1667, 0.4269], ["Si", 1.0, 0.5, 0.3849], ["Si", 0.1667, 0.8333, 0.3849], ["Si", 0.0, 0.0, 0.3849], ["Si", 0.1667, 0.3333, 0.3849], ["Si", 0.3333, 0.6667, 0.3849], ["Si", 0.3333, 0.1667, 0.3849], ["Si", 0.5, 0.5, 0.3849], ["Si", 0.6667, 0.8333, 0.3849], ["Si", 0.5, 1.0, 0.3849], ["Si", 0.6667, 0.3333, 0.3849], ["Si", 0.8333, 0.6667, 0.3849], ["Si", 0.8333, 0.1667, 0.3849], ["C", 0.1667, 0.6667, 0.3709], ["C", 0.3333, 0.0, 0.3709], ["C", 0.1667, 0.1667, 0.3709], ["C", 0.3333, 0.5, 0.3709], ["C", 0.5, 0.8333, 0.3709], ["C", 0.5, 0.3333, 0.3709], ["C", 0.6667, 0.6667, 0.3709], ["C", 0.8333, 0.0, 0.3709], ["C", 0.6667, 0.1667, 0.3709], ["C", 0.8333, 0.5, 0.3709], ["C", 0.0, 0.8333, 0.3709], ["C", 0.0, 0.3333, 0.3709], ["H", 0.1667, 0.6667, 0.3471], ["H", 0.3333, 0.0, 0.3471], ["H", 0.1667, 0.1667, 0.3471], ["H", 0.3333, 0.5, 0.3471], ["H", 0.5, 0.8333, 0.3471], ["H", 0.5, 0.3333, 0.3471], ["H", 0.6667, 0.6667, 0.3471], ["H", 0.8333, 0.0, 0.3471], ["H", 0.6667, 0.1667, 0.3471], ["H", 0.8333, 0.5, 0.3471], ["H", 0.0, 0.8333, 0.3471], ["H", 0.0, 0.3333, 0.3471], ["Si", 0.9984, 0.5043, 0.9983], ["Si", 0.1613, 0.8307, 0.0009], ["Si", 0.9976, 0.9994, 0.0001], ["Si", 0.1624, 0.3336, 0.0005], ["Si", 0.3311, 0.6659, 0.9997], ["Si", 0.3279, 0.1618, 0.9997], ["Si", 0.4905, 0.4928, 0.998], ["Si", 0.6643, 0.833, 0.9993], ["Si", 0.496, 0.9979, 0.0011], ["Si", 0.6652, 0.3288, 0.002], ["Si", 0.8335, 0.6667, 0.9993], ["Si", 0.8271, 0.1604, 0.0002], ["C", 0.164, 0.6646, 0.0139], ["C", 0.3298, 0.9982, 0.014], ["C", 0.1652, 0.1668, 0.014], ["C", 0.3313, 0.4989, 0.0139], ["C", 0.4978, 0.832, 0.0141], ["C", 0.4958, 0.33, 0.0129], ["C", 0.6616, 0.6618, 0.0114], ["C", 0.8311, 0.9978, 0.0142], ["C", 0.6637, 0.1627, 0.0153], ["C", 0.8317, 0.4998, 0.0138], ["C", 0.9956, 0.8319, 0.0146], ["C", 0.9938, 0.3329, 0.0125], ["Si", 0.1659, 0.6659, 0.0558], ["Si", 0.3327, 0.9999, 0.056], ["Si", 0.1667, 0.1667, 0.0558], ["Si", 0.3335, 0.5, 0.0558], ["Si", 0.4997, 0.8332, 0.0558], ["Si", 0.4988, 0.3329, 0.0556], ["Si", 0.6655, 0.6655, 0.0549], ["Si", 0.8329, 0.9996, 0.0559], ["Si", 0.6664, 0.1658, 0.0565], ["Si", 0.8338, 0.5005, 0.0558], ["Si", 0.9989, 0.833, 0.056], ["Si", 0.9986, 0.3336, 0.0553], ["C", 0.1667, 0.5, 0.0698], ["C", 0.3333, 0.8333, 0.0698], ["C", 0.1667, 1.0, 0.0698], ["C", 0.3333, 0.3333, 0.0698], ["C", 0.5, 0.6667, 0.0698], ["C", 0.5, 0.1667, 0.0698], ["C", 0.6667, 0.5, 0.0698], ["C", 0.8333, 0.8333, 0.0698], ["C", 0.6667, 1.0, 0.0698], ["C", 0.8333, 0.3333, 0.0698], ["C", 0.0, 0.6667, 0.0698], ["C", 0.0, 0.1667, 0.0698], ["Si", 0.1667, 0.5, 0.1118], ["Si", 0.3333, 0.8333, 0.1118], ["Si", 0.1667, 1.0, 0.1118], ["Si", 0.3333, 0.3333, 0.1118], ["Si", 0.5, 0.6667, 0.1118], ["Si", 0.5, 0.1667, 0.1118], ["Si", 0.6667, 0.5, 0.1118], ["Si", 0.8333, 0.8333, 0.1118], ["Si", 0.6667, 1.0, 0.1118], ["Si", 0.8333, 0.3333, 0.1118], ["Si", 0.0, 0.6667, 0.1118], ["Si", 0.0, 0.1667, 0.1118], ["C", 0.1667, 0.6667, 0.1258], ["C", 0.3333, 0.0, 0.1258], ["C", 0.1667, 0.1667, 0.1258], ["C", 0.3333, 0.5, 0.1258], ["C", 0.5, 0.8333, 0.1258], ["C", 0.5, 0.3333, 0.1258], ["C", 0.6667, 0.6667, 0.1258], ["C", 0.8333, 0.0, 0.1258], ["C", 0.6667, 0.1667, 0.1258], ["C", 0.8333, 0.5, 0.1258], ["C", 0.0, 0.8333, 0.1258], ["C", 0.0, 0.3333, 0.1258], ["Si", 0.1667, 0.6667, 0.1677], ["Si", 0.3333, 0.0, 0.1677], ["Si", 0.1667, 0.1667, 0.1677], ["Si", 0.3333, 0.5, 0.1677], ["Si", 0.5, 0.8333, 0.1677], ["Si", 0.5, 0.3333, 0.1677], ["Si", 0.6667, 0.6667, 0.1677], ["Si", 0.8333, 0.0, 0.1677], ["Si", 0.6667, 0.1667, 0.1677], ["Si", 0.8333, 0.5, 0.1677], ["Si", 0.0, 0.8333, 0.1677], ["Si", 0.0, 0.3333, 0.1677], ["C", 1.0, 0.5, 0.1816], ["C", 0.1667, 0.8333, 0.1816], ["C", 0.0, 0.0, 0.1816], ["C", 0.1667, 0.3333, 0.1816], ["C", 0.3333, 0.6667, 0.1816], ["C", 0.3333, 0.1667, 0.1816], ["C", 0.5, 0.5, 0.1816], ["C", 0.6667, 0.8333, 0.1816], ["C", 0.5, 1.0, 0.1816], ["C", 0.6667, 0.3333, 0.1816], ["C", 0.8333, 0.6667, 0.1816], ["C", 0.8333, 0.1667, 0.1816], ["Si", 1.0, 0.5, 0.2236], ["Si", 0.1667, 0.8333, 0.2236], ["Si", 0.0, 0.0, 0.2236], ["Si", 0.1667, 0.3333, 0.2236], ["Si", 0.3333, 0.6667, 0.2236], ["Si", 0.3333, 0.1667, 0.2236], ["Si", 0.5, 0.5, 0.2236], ["Si", 0.6667, 0.8333, 0.2236], ["Si", 0.5, 1.0, 0.2236], ["Si", 0.6667, 0.3333, 0.2236], ["Si", 0.8333, 0.6667, 0.2236], ["Si", 0.8333, 0.1667, 0.2236], ["C", 0.1667, 0.6667, 0.2376], ["C", 0.3333, 0.0, 0.2376], ["C", 0.1667, 0.1667, 0.2376], ["C", 0.3333, 0.5, 0.2376], ["C", 0.5, 0.8333, 0.2376], ["C", 0.5, 0.3333, 0.2376], ["C", 0.6667, 0.6667, 0.2376], ["C", 0.8333, 0.0, 0.2376], ["C", 0.6667, 0.1667, 0.2376], ["C", 0.8333, 0.5, 0.2376], ["C", 0.0, 0.8333, 0.2376], ["C", 0.0, 0.3333, 0.2376], ["H", 0.1667, 0.6667, 0.2614], ["H", 0.3333, 0.0, 0.2614], ["H", 0.1667, 0.1667, 0.2614], ["H", 0.3333, 0.5, 0.2614], ["H", 0.5, 0.8333, 0.2614], ["H", 0.5, 0.3333, 0.2614], ["H", 0.6667, 0.6667, 0.2614], ["H", 0.8333, 0.0, 0.2614], ["H", 0.6667, 0.1667, 0.2614], ["H", 0.8333, 0.5, 0.2614], ["H", 0.0, 0.8333, 0.2614], ["H", 0.0, 0.3333, 0.2614], ["O", 0.1597, 0.3123, 0.6432], ["O", 0.9958, 0.4985, 0.644], ["O", 0.4398, 0.6438, 0.8519], ["O", 0.6028, 0.1659, 0.7402], ["O", 0.6567, 0.1046, 0.9146], ["Al", 0.714, 0.9832, 0.6756], ["O", 0.6641, 0.6569, 0.698], ["O", 0.5141, 0.0354, 0.645], ["O", 0.7317, 0.1552, 0.6911], ["O", 0.5113, 0.8386, 0.9165], ["O", 0.3966, 0.8879, 0.8671], ["Al", 0.5799, 0.4315, 0.7859], ["O", 0.1763, 0.8538, 0.6451], ["O", 0.2573, 0.1081, 0.8428], ["Al", 0.1598, 0.06, 0.7357], ["O", 0.8223, 0.7723, 0.7622], ["Al", 0.2698, 0.9843, 0.6728], ["Al", 0.334, 0.7462, 0.8384], ["Al", 0.5184, 0.8441, 0.7714], ["O", 0.9279, 0.4184, 0.8987], ["Al", 0.3616, 0.7492, 0.6807], ["O", 0.3523, 0.5877, 0.6929], ["O", 0.1182, 0.8338, 0.8644], ["O", 0.6904, 0.9738, 0.8595], ["O", 0.1758, 0.6039, 0.8509], ["O", 0.3212, 0.1508, 0.9619], ["O", 0.797, 0.2607, 0.8123], ["O", 0.9402, 0.7217, 0.6995], ["Al", 0.9797, 0.8266, 0.8867], ["Al", 0.8071, 0.9335, 0.8425], ["O", 0.9098, 0.0667, 0.8146], ["O", 0.0002, 0.8562, 0.8108], ["In", 0.5076, 0.1758, 0.9345], ["Al", 0.5698, 0.9595, 0.8852], ["O", 0.4338, 0.7499, 0.8041], ["In", 0.2353, 0.3204, 0.7762], ["Al", 0.249, 0.4138, 0.7091], ["O", 0.6643, 0.3832, 0.915], ["O", 0.6084, 0.4876, 0.7493], ["Al", 0.8335, 0.7247, 0.8], ["O", 0.6776, 0.3591, 0.6978], ["O", 0.5046, 0.5098, 0.6448], ["O", 0.9516, 0.4376, 0.7022], ["Al", 0.7852, 0.4595, 0.8847], ["In", 0.4946, 0.2937, 0.7241], ["O", 0.8474, 0.6687, 0.9624], ["O", 0.9403, 0.9532, 0.87], ["O", 0.3261, 0.5287, 0.912], ["O", 0.1497, 0.8273, 0.9655], ["In", 0.8381, 0.3207, 0.9376], ["Al", 0.9498, 0.2462, 0.8191], ["Al", 0.6032, 0.1904, 0.6696], ["Al", 0.6965, 0.2004, 0.7769], ["Al", 0.7821, 0.2952, 0.7187], ["O", 0.8769, 0.4835, 0.8501], ["Al", 0.0522, 0.4523, 0.7598], ["O", 0.8063, 0.1433, 0.9634], ["O", 0.7433, 0.5377, 0.806], ["O", 0.3311, 0.6632, 0.9642], ["Al", 0.0388, 0.6998, 0.9383], ["O", 0.4403, 0.0969, 0.6942], ["O", 0.3367, 0.6984, 0.6441], ["Al", 0.4213, 0.2227, 0.8651], ["O", 0.6082, 0.3208, 0.8567], ["O", 0.3039, 0.1486, 0.6471], ["O", 0.5913, 0.2765, 0.7936], ["Al", 0.8349, 0.7981, 0.6787], ["O", 0.6669, 0.317, 0.966], ["O", 0.1998, 0.4427, 0.7437], ["O", 0.1064, 0.915, 0.9158], ["O", 0.674, 0.8457, 0.6467], ["Al", 0.2903, 0.3877, 0.9377], ["Al", 0.3391, 0.6939, 0.9267], ["Al", 0.0893, 0.7457, 0.7205], ["O", 0.6656, 0.8462, 0.9634], ["O", 0.1479, 0.8946, 0.7468], ["Al", 0.4849, 0.9941, 0.7204], ["O", 0.3643, 0.3517, 0.8717], ["In", 0.8524, 0.9814, 0.7702], ["O", 0.1703, 0.0465, 0.6962], ["O", 0.3207, 0.205, 0.7532], ["O", 0.102, 0.2555, 0.695], ["Al", 0.0249, 0.463, 0.8644], ["O", 0.8619, 0.3271, 0.755], ["O", 0.0078, 0.0084, 0.9644], ["O", 0.4708, 0.4723, 0.96], ["O", 0.9933, 0.5199, 0.9609], ["O", 0.1904, 0.215, 0.9177], ["O", 0.5633, 0.7345, 0.7527], ["In", 0.8514, 0.5283, 0.6726], ["O", 0.6183, 0.6131, 0.8933], ["Al", 0.2251, 0.8191, 0.7715], ["O", 0.4451, 0.469, 0.7999], ["Al", 0.7284, 0.3744, 0.8256], ["O", 0.1011, 0.642, 0.7541], ["Al", 0.4417, 0.5384, 0.8811], ["O", 0.6824, 0.337, 0.6439], ["O", 0.2494, 0.8139, 0.6975], ["Al", 0.668, 0.6695, 0.738], ["In", 0.1337, 0.1859, 0.8713], ["O", 0.7089, 0.7678, 0.8195], ["O", 0.0808, 0.3707, 0.7938], ["O", 0.8308, 0.1466, 0.6438], ["O", 0.2555, 0.8496, 0.8097], ["Al", 0.146, 0.1565, 0.6668], ["Al", 0.4941, 0.551, 0.6807], ["O", 0.0276, 0.2961, 0.855], ["Al", 0.1602, 0.9205, 0.8297], ["O", 0.3947, 0.3849, 0.7006], ["Al", 0.6336, 0.9728, 0.9443], ["O", 0.6775, 0.0178, 0.7747], ["O", 0.2042, 0.7363, 0.9156], ["In", 0.6755, 0.5765, 0.933], ["O", 0.3968, 0.8857, 0.7531], ["O", 0.8947, 0.6522, 0.9046], ["O", 0.8331, 0.9449, 0.6956], ["O", 0.0536, 0.116, 0.7554], ["O", 0.3807, 0.0938, 0.8961], ["O", 0.0061, 0.0059, 0.6458], ["Al", 0.2588, 0.8929, 0.8913], ["O", 0.8301, 0.6829, 0.6463], ["Al", 0.513, 0.6468, 0.8173], ["Al", 0.15, 0.0604, 0.9403], ["In", 0.9875, 0.3229, 0.6679], ["O", 0.5301, 0.8917, 0.6953], ["O", 0.5021, 0.003, 0.9644], ["O", 0.1628, 0.3427, 0.9649]]}, "structure_after_r2scan": {"lattice_angstrom": [[9.228, 5.328, 0.0], [-9.228, 5.328, 0.0], [0.0, 0.0, 45.035]], "sites_fractional": [["Si", 0.0024, 0.5024, 0.6073], ["Si", 0.1694, 0.8375, 0.6094], ["Si", 0.0016, 0.0017, 0.609], ["Si", 0.1701, 0.3328, 0.6069], ["Si", 0.3354, 0.6737, 0.6089], ["Si", 0.331, 0.1647, 0.6094], ["Si", 0.5019, 0.5032, 0.6091], ["Si", 0.6677, 0.8368, 0.6098], ["Si", 0.5025, 0.0064, 0.6086], ["Si", 0.6701, 0.3348, 0.6076], ["Si", 0.8342, 0.673, 0.6091], ["Si", 0.8338, 0.1626, 0.6072], ["C", 0.1674, 0.6697, 0.5947], ["C", 0.3352, 0.0025, 0.5946], ["C", 0.1683, 0.1663, 0.5939], ["C", 0.3352, 0.504, 0.5952], ["C", 0.5029, 0.8387, 0.5951], ["C", 0.5001, 0.3334, 0.5959], ["C", 0.6675, 0.6699, 0.5952], ["C", 0.8347, 0.9985, 0.5942], ["C", 0.6699, 0.1689, 0.5939], ["C", 0.8348, 0.5049, 0.5952], ["C", 0.0013, 0.8353, 0.5952], ["C", 0.0013, 0.3337, 0.5945], ["Si", 0.1669, 0.6675, 0.5528], ["Si", 0.3335, 0.0004, 0.5528], ["Si", 0.1669, 0.1659, 0.5524], ["Si", 0.3339, 0.501, 0.553], ["Si", 0.5008, 0.8345, 0.5531], ["Si", 0.4993, 0.3327, 0.5532], ["Si", 0.6669, 0.6677, 0.5531], ["Si", 0.8334, 0.9991, 0.5526], ["Si", 0.6669, 0.1665, 0.5524], ["Si", 0.8335, 0.5014, 0.5528], ["Si", 0.0, 0.8336, 0.553], ["Si", 0.0001, 0.3332, 0.5525], ["C", 0.1667, 0.5, 0.5387], ["C", 0.3333, 0.8333, 0.5387], ["C", 0.1667, 1.0, 0.5387], ["C", 0.3333, 0.3333, 0.5387], ["C", 0.5, 0.6667, 0.5387], ["C", 0.5, 0.1667, 0.5387], ["C", 0.6667, 0.5, 0.5387], ["C", 0.8333, 0.8333, 0.5387], ["C", 0.6667, 1.0, 0.5387], ["C", 0.8333, 0.3333, 0.5387], ["C", 0.0, 0.6667, 0.5387], ["C", 0.0, 0.1667, 0.5387], ["Si", 0.1667, 0.5, 0.4967], ["Si", 0.3333, 0.8333, 0.4967], ["Si", 0.1667, 1.0, 0.4967], ["Si", 0.3333, 0.3333, 0.4967], ["Si", 0.5, 0.6667, 0.4967], ["Si", 0.5, 0.1667, 0.4967], ["Si", 0.6667, 0.5, 0.4967], ["Si", 0.8333, 0.8333, 0.4967], ["Si", 0.6667, 1.0, 0.4967], ["Si", 0.8333, 0.3333, 0.4967], ["Si", 0.0, 0.6667, 0.4967], ["Si", 0.0, 0.1667, 0.4967], ["C", 0.1667, 0.6667, 0.4827], ["C", 0.3333, 0.0, 0.4827], ["C", 0.1667, 0.1667, 0.4827], ["C", 0.3333, 0.5, 0.4827], ["C", 0.5, 0.8333, 0.4827], ["C", 0.5, 0.3333, 0.4827], ["C", 0.6667, 0.6667, 0.4827], ["C", 0.8333, 0.0, 0.4827], ["C", 0.6667, 0.1667, 0.4827], ["C", 0.8333, 0.5, 0.4827], ["C", 0.0, 0.8333, 0.4827], ["C", 0.0, 0.3333, 0.4827], ["Si", 0.1667, 0.6667, 0.4408], ["Si", 0.3333, 0.0, 0.4408], ["Si", 0.1667, 0.1667, 0.4408], ["Si", 0.3333, 0.5, 0.4408], ["Si", 0.5, 0.8333, 0.4408], ["Si", 0.5, 0.3333, 0.4408], ["Si", 0.6667, 0.6667, 0.4408], ["Si", 0.8333, 0.0, 0.4408], ["Si", 0.6667, 0.1667, 0.4408], ["Si", 0.8333, 0.5, 0.4408], ["Si", 0.0, 0.8333, 0.4408], ["Si", 0.0, 0.3333, 0.4408], ["C", 1.0, 0.5, 0.4269], ["C", 0.1667, 0.8333, 0.4269], ["C", 0.0, 0.0, 0.4269], ["C", 0.1667, 0.3333, 0.4269], ["C", 0.3333, 0.6667, 0.4269], ["C", 0.3333, 0.1667, 0.4269], ["C", 0.5, 0.5, 0.4269], ["C", 0.6667, 0.8333, 0.4269], ["C", 0.5, 1.0, 0.4269], ["C", 0.6667, 0.3333, 0.4269], ["C", 0.8333, 0.6667, 0.4269], ["C", 0.8333, 0.1667, 0.4269], ["Si", 1.0, 0.5, 0.3849], ["Si", 0.1667, 0.8333, 0.3849], ["Si", 0.0, 0.0, 0.3849], ["Si", 0.1667, 0.3333, 0.3849], ["Si", 0.3333, 0.6667, 0.3849], ["Si", 0.3333, 0.1667, 0.3849], ["Si", 0.5, 0.5, 0.3849], ["Si", 0.6667, 0.8333, 0.3849], ["Si", 0.5, 1.0, 0.3849], ["Si", 0.6667, 0.3333, 0.3849], ["Si", 0.8333, 0.6667, 0.3849], ["Si", 0.8333, 0.1667, 0.3849], ["C", 0.1667, 0.6667, 0.3709], ["C", 0.3333, 0.0, 0.3709], ["C", 0.1667, 0.1667, 0.3709], ["C", 0.3333, 0.5, 0.3709], ["C", 0.5, 0.8333, 0.3709], ["C", 0.5, 0.3333, 0.3709], ["C", 0.6667, 0.6667, 0.3709], ["C", 0.8333, 0.0, 0.3709], ["C", 0.6667, 0.1667, 0.3709], ["C", 0.8333, 0.5, 0.3709], ["C", 0.0, 0.8333, 0.3709], ["C", 0.0, 0.3333, 0.3709], ["H", 0.1667, 0.6667, 0.3471], ["H", 0.3333, 0.0, 0.3471], ["H", 0.1667, 0.1667, 0.3471], ["H", 0.3333, 0.5, 0.3471], ["H", 0.5, 0.8333, 0.3471], ["H", 0.5, 0.3333, 0.3471], ["H", 0.6667, 0.6667, 0.3471], ["H", 0.8333, 0.0, 0.3471], ["H", 0.6667, 0.1667, 0.3471], ["H", 0.8333, 0.5, 0.3471], ["H", 0.0, 0.8333, 0.3471], ["H", 0.0, 0.3333, 0.3471], ["Si", 0.9998, 0.504, 0.9987], ["Si", 0.1628, 0.8303, 0.0009], ["Si", 0.9987, 0.9987, 1.0], ["Si", 0.163, 0.3329, 0.0002], ["Si", 0.3324, 0.6652, 0.9998], ["Si", 0.3296, 0.1612, 0.9999], ["Si", 0.4915, 0.4919, 0.9982], ["Si", 0.6656, 0.8323, 0.9993], ["Si", 0.4972, 0.9971, 0.0011], ["Si", 0.6664, 0.3287, 0.0019], ["Si", 0.8347, 0.6664, 0.9993], ["Si", 0.8282, 0.1595, 0.0005], ["C", 0.1656, 0.6647, 0.0139], ["C", 0.3309, 0.9974, 0.014], ["C", 0.1661, 0.1664, 0.0138], ["C", 0.3317, 0.498, 0.0138], ["C", 0.4988, 0.8314, 0.0141], ["C", 0.4971, 0.3295, 0.013], ["C", 0.6625, 0.6613, 0.0113], ["C", 0.8323, 0.9969, 0.0142], ["C", 0.6645, 0.1624, 0.0152], ["C", 0.8326, 0.4994, 0.0138], ["C", 0.9971, 0.8317, 0.0145], ["C", 0.9949, 0.3324, 0.0125], ["Si", 0.1662, 0.6658, 0.0558], ["Si", 0.3328, 0.9995, 0.056], ["Si", 0.1668, 0.1666, 0.0557], ["Si", 0.3336, 0.4998, 0.0557], ["Si", 0.4998, 0.833, 0.0558], ["Si", 0.4989, 0.3327, 0.0556], ["Si", 0.6656, 0.6654, 0.055], ["Si", 0.8331, 0.9994, 0.0559], ["Si", 0.6664, 0.1655, 0.0565], ["Si", 0.8339, 0.5003, 0.0558], ["Si", 0.999, 0.8328, 0.0559], ["Si", 0.9988, 0.3335, 0.0554], ["C", 0.1667, 0.5, 0.0698], ["C", 0.3333, 0.8333, 0.0698], ["C", 0.1667, 1.0, 0.0698], ["C", 0.3333, 0.3333, 0.0698], ["C", 0.5, 0.6667, 0.0698], ["C", 0.5, 0.1667, 0.0698], ["C", 0.6667, 0.5, 0.0698], ["C", 0.8333, 0.8333, 0.0698], ["C", 0.6667, 1.0, 0.0698], ["C", 0.8333, 0.3333, 0.0698], ["C", 0.0, 0.6667, 0.0698], ["C", 0.0, 0.1667, 0.0698], ["Si", 0.1667, 0.5, 0.1118], ["Si", 0.3333, 0.8333, 0.1118], ["Si", 0.1667, 1.0, 0.1118], ["Si", 0.3333, 0.3333, 0.1118], ["Si", 0.5, 0.6667, 0.1118], ["Si", 0.5, 0.1667, 0.1118], ["Si", 0.6667, 0.5, 0.1118], ["Si", 0.8333, 0.8333, 0.1118], ["Si", 0.6667, 1.0, 0.1118], ["Si", 0.8333, 0.3333, 0.1118], ["Si", 0.0, 0.6667, 0.1118], ["Si", 0.0, 0.1667, 0.1118], ["C", 0.1667, 0.6667, 0.1258], ["C", 0.3333, 0.0, 0.1258], ["C", 0.1667, 0.1667, 0.1258], ["C", 0.3333, 0.5, 0.1258], ["C", 0.5, 0.8333, 0.1258], ["C", 0.5, 0.3333, 0.1258], ["C", 0.6667, 0.6667, 0.1258], ["C", 0.8333, 0.0, 0.1258], ["C", 0.6667, 0.1667, 0.1258], ["C", 0.8333, 0.5, 0.1258], ["C", 0.0, 0.8333, 0.1258], ["C", 0.0, 0.3333, 0.1258], ["Si", 0.1667, 0.6667, 0.1677], ["Si", 0.3333, 0.0, 0.1677], ["Si", 0.1667, 0.1667, 0.1677], ["Si", 0.3333, 0.5, 0.1677], ["Si", 0.5, 0.8333, 0.1677], ["Si", 0.5, 0.3333, 0.1677], ["Si", 0.6667, 0.6667, 0.1677], ["Si", 0.8333, 0.0, 0.1677], ["Si", 0.6667, 0.1667, 0.1677], ["Si", 0.8333, 0.5, 0.1677], ["Si", 0.0, 0.8333, 0.1677], ["Si", 0.0, 0.3333, 0.1677], ["C", 1.0, 0.5, 0.1816], ["C", 0.1667, 0.8333, 0.1816], ["C", 0.0, 0.0, 0.1816], ["C", 0.1667, 0.3333, 0.1816], ["C", 0.3333, 0.6667, 0.1816], ["C", 0.3333, 0.1667, 0.1816], ["C", 0.5, 0.5, 0.1816], ["C", 0.6667, 0.8333, 0.1816], ["C", 0.5, 1.0, 0.1816], ["C", 0.6667, 0.3333, 0.1816], ["C", 0.8333, 0.6667, 0.1816], ["C", 0.8333, 0.1667, 0.1816], ["Si", 1.0, 0.5, 0.2236], ["Si", 0.1667, 0.8333, 0.2236], ["Si", 0.0, 0.0, 0.2236], ["Si", 0.1667, 0.3333, 0.2236], ["Si", 0.3333, 0.6667, 0.2236], ["Si", 0.3333, 0.1667, 0.2236], ["Si", 0.5, 0.5, 0.2236], ["Si", 0.6667, 0.8333, 0.2236], ["Si", 0.5, 1.0, 0.2236], ["Si", 0.6667, 0.3333, 0.2236], ["Si", 0.8333, 0.6667, 0.2236], ["Si", 0.8333, 0.1667, 0.2236], ["C", 0.1667, 0.6667, 0.2376], ["C", 0.3333, 0.0, 0.2376], ["C", 0.1667, 0.1667, 0.2376], ["C", 0.3333, 0.5, 0.2376], ["C", 0.5, 0.8333, 0.2376], ["C", 0.5, 0.3333, 0.2376], ["C", 0.6667, 0.6667, 0.2376], ["C", 0.8333, 0.0, 0.2376], ["C", 0.6667, 0.1667, 0.2376], ["C", 0.8333, 0.5, 0.2376], ["C", 0.0, 0.8333, 0.2376], ["C", 0.0, 0.3333, 0.2376], ["H", 0.1667, 0.6667, 0.2614], ["H", 0.3333, 0.0, 0.2614], ["H", 0.1667, 0.1667, 0.2614], ["H", 0.3333, 0.5, 0.2614], ["H", 0.5, 0.8333, 0.2614], ["H", 0.5, 0.3333, 0.2614], ["H", 0.6667, 0.6667, 0.2614], ["H", 0.8333, 0.0, 0.2614], ["H", 0.6667, 0.1667, 0.2614], ["H", 0.8333, 0.5, 0.2614], ["H", 0.0, 0.8333, 0.2614], ["H", 0.0, 0.3333, 0.2614], ["O", 0.1648, 0.3113, 0.6431], ["O", 0.9987, 0.4943, 0.644], ["O", 0.4458, 0.6368, 0.852], ["O", 0.6148, 0.1611, 0.7405], ["O", 0.6619, 0.1015, 0.9143], ["Al", 0.7218, 0.9773, 0.6756], ["O", 0.6732, 0.65, 0.6986], ["O", 0.5085, 0.0325, 0.6451], ["O", 0.7366, 0.147, 0.6915], ["O", 0.5147, 0.8356, 0.9164], ["O", 0.4036, 0.8837, 0.8667], ["Al", 0.5897, 0.4238, 0.7867], ["O", 0.1791, 0.8527, 0.6451], ["O", 0.2664, 0.1039, 0.8423], ["Al", 0.1705, 0.0549, 0.7353], ["O", 0.8282, 0.7641, 0.7629], ["Al", 0.2822, 0.984, 0.6718], ["Al", 0.3426, 0.741, 0.8384], ["Al", 0.5279, 0.8381, 0.7713], ["O", 0.9375, 0.4137, 0.8995], ["Al", 0.3702, 0.7448, 0.6805], ["O", 0.3618, 0.5839, 0.693], ["O", 0.1257, 0.8306, 0.8644], ["O", 0.6969, 0.9692, 0.8595], ["O", 0.1835, 0.5994, 0.8507], ["O", 0.3241, 0.1491, 0.962], ["O", 0.8079, 0.2542, 0.8123], ["O", 0.9497, 0.7155, 0.7], ["Al", 0.987, 0.8225, 0.8869], ["Al", 0.8142, 0.9285, 0.843], ["O", 0.92, 0.0616, 0.8154], ["O", 0.0085, 0.8513, 0.8108], ["In", 0.5119, 0.1733, 0.9347], ["Al", 0.5766, 0.9565, 0.8853], ["O", 0.4447, 0.7463, 0.8044], ["In", 0.2458, 0.3135, 0.7765], ["Al", 0.2587, 0.4095, 0.7089], ["O", 0.6698, 0.3793, 0.9143], ["O", 0.6186, 0.4806, 0.75], ["Al", 0.8421, 0.7174, 0.8006], ["O", 0.6892, 0.3551, 0.6983], ["O", 0.5083, 0.5074, 0.6447], ["O", 0.9615, 0.4319, 0.7022], ["Al", 0.7959, 0.4546, 0.8851], ["In", 0.5054, 0.2895, 0.7241], ["O", 0.8497, 0.6677, 0.9624], ["O", 0.9471, 0.9488, 0.8704], ["O", 0.3293, 0.5234, 0.912], ["O", 0.153, 0.8277, 0.9653], ["In", 0.8443, 0.32, 0.9385], ["Al", 0.9611, 0.2416, 0.8197], ["Al", 0.6114, 0.1857, 0.6696], ["Al", 0.7078, 0.1935, 0.777], ["Al", 0.7933, 0.2901, 0.7188], ["O", 0.8857, 0.4738, 0.8505], ["Al", 0.064, 0.4465, 0.7599], ["O", 0.8081, 0.1411, 0.9636], ["O", 0.7535, 0.5307, 0.8066], ["O", 0.3338, 0.6616, 0.9643], ["Al", 0.0448, 0.6978, 0.9386], ["O", 0.4494, 0.0942, 0.6948], ["O", 0.3386, 0.6938, 0.6442], ["Al", 0.4294, 0.2177, 0.8648], ["O", 0.6154, 0.3138, 0.8564], ["O", 0.3087, 0.1478, 0.6468], ["O", 0.6021, 0.2691, 0.7938], ["Al", 0.8458, 0.7912, 0.68], ["O", 0.6704, 0.3189, 0.9657], ["O", 0.2108, 0.4354, 0.744], ["O", 0.1127, 0.9124, 0.9158], ["O", 0.6736, 0.845, 0.6462], ["Al", 0.2925, 0.3831, 0.9382], ["Al", 0.3442, 0.6895, 0.9269], ["Al", 0.1012, 0.7406, 0.7202], ["O", 0.6676, 0.8446, 0.9634], ["O", 0.1585, 0.8893, 0.7466], ["Al", 0.4976, 0.9916, 0.7204], ["O", 0.372, 0.3462, 0.8719], ["In", 0.8653, 0.9752, 0.7711], ["O", 0.179, 0.0419, 0.6958], ["O", 0.3306, 0.2002, 0.753], ["O", 0.1115, 0.2516, 0.6949], ["Al", 0.0356, 0.4583, 0.8653], ["O", 0.874, 0.3206, 0.755], ["O", 0.0091, 0.006, 0.9643], ["O", 0.4714, 0.4681, 0.96], ["O", 0.9969, 0.5204, 0.961], ["O", 0.1958, 0.2105, 0.9181], ["O", 0.5686, 0.7247, 0.7529], ["In", 0.8572, 0.5233, 0.6724], ["O", 0.6223, 0.6093, 0.8942], ["Al", 0.2359, 0.8142, 0.7713], ["O", 0.4556, 0.4637, 0.8003], ["Al", 0.7376, 0.3659, 0.8258], ["O", 0.1137, 0.6364, 0.7538], ["Al", 0.4465, 0.5326, 0.8816], ["O", 0.684, 0.3334, 0.6442], ["O", 0.2592, 0.8099, 0.6971], ["Al", 0.6748, 0.6608, 0.7386], ["In", 0.142, 0.1793, 0.8719], ["O", 0.7178, 0.7612, 0.8202], ["O", 0.091, 0.3632, 0.7939], ["O", 0.8319, 0.1469, 0.6438], ["O", 0.2641, 0.8442, 0.8096], ["Al", 0.1526, 0.1522, 0.6664], ["Al", 0.5035, 0.5476, 0.6807], ["O", 0.0382, 0.2919, 0.8556], ["Al", 0.1692, 0.9159, 0.8296], ["O", 0.4056, 0.382, 0.7009], ["Al", 0.6367, 0.9711, 0.9445], ["O", 0.6891, 0.0106, 0.7747], ["O", 0.2101, 0.7326, 0.9156], ["In", 0.6782, 0.5692, 0.9336], ["O", 0.4084, 0.8826, 0.7531], ["O", 0.9025, 0.6475, 0.9045], ["O", 0.8398, 0.9376, 0.6956], ["O", 0.065, 0.1092, 0.7558], ["O", 0.3872, 0.0888, 0.8959], ["O", 0.0096, 0.0075, 0.6455], ["Al", 0.2662, 0.8884, 0.8912], ["O", 0.8346, 0.6804, 0.6468], ["Al", 0.5214, 0.641, 0.8177], ["Al", 0.1533, 0.0551, 0.9409], ["In", 0.9962, 0.3196, 0.6674], ["O", 0.5383, 0.8869, 0.6952], ["O", 0.5047, 0.0018, 0.9642], ["O", 0.1625, 0.3412, 0.9645]]}, "definitions": "The barrier for holes is the channel's valence edge less the insulator's, and that for electrons is the insulator's conduction edge less the channel's. By our own rule, the glass's valence edge passes over one filled level for every 20 anions, which in oxides usually puts it 0.2 to 0.7 eV under the highest, and with nitrogen can put it further. Its conduction edge passes over up to as many empty levels that are spread over fewer than ten atoms.", "run_times": ["r²SCAN and HSE06 on the channel's crystal (8 atoms): 8 s on 16 vCPUs (Intel Xeon).", "melt, quench and vibrations of the glass with PET-MAD, 6 runs (125 atoms): 2,620 to 3,454 s each on 4 vCPUs (AMD EPYC).", "r²SCAN relaxation of the glass in the DFT code, 6 runs (125 atoms): 129 to 639 s each on 16 vCPUs (AMD EPYC, Intel Xeon).", "levels of the glass in the DFT code, once with HSE06 and twice with dielectric-dependent PBE0, 6 runs (125 atoms): 150 to 293 s each on 16 vCPUs (AMD EPYC, Intel Xeon).", "melt and quench of the insulator on the channel with PET-MAD, 10 runs (295 atoms): 730 to 3,241 s each on 16 vCPUs (AMD EPYC, Intel Xeon).", "r²SCAN relaxation of the stack in the DFT code, 10 runs (391 atoms): 128 to 475 s each on 16 vCPUs (AMD EPYC, Intel Xeon)."]}